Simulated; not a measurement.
{"title": "Diffusion of Fe through CsCl-type RuSi, by Si vacancies", "series": ["Fe in silicides, on a non-metal's site", "Guests in CsCl-type RuSi, on the Si site"], "method": "Plane-wave PAW DFT in our DFT code, in a neutral periodic cell of the ideal crystal, of fixed size, at 0 K, with no zero-point energy or spin–orbit coupling. The learned potential PET-OMat-S 1.0 proposed starting structures, and gives none of the values. r²SCAN relaxed them with quicker settings: a 2×2×2 k-mesh, a smearing of 0.2 eV, coarser grids, larger cores for a host's late metals, and plane waves that fade out around 390 eV. r²SCAN's energies are single points at those structures, on a 6×6×6 mesh (interpolated from a coarser one) with that cutoff at 510 eV and a search for lower electronic and magnetic states, and are extrapolated from a smearing of 0.1 eV to none. PBEsol, RPBE and optB86b-vdW gave single points on the coarse mesh, with spin only where r²SCAN has moments and with those structures stretched to each one's own lattice, and take r²SCAN's correction for the mesh.", "search": "The potential found 14 forms and tried 91 paths between them. r²SCAN then made 20 relaxations, screened the saddles that could matter by single points, and made 11 climbing-image elastic bands, from bent starts. No saddle's vibrations were calculated. The search allows one vacancy, within 5.3 Å of the guest, and at most one host atom on a wrong site, so it leaves out clusters of vacancies. This is diffusion through the perfect lattice, while in a real film grain boundaries are often much faster.", "definitions": "The migration barrier is the highest saddle of the lowest path found on which the guest can travel without end, over the defect's lowest form. The pair has to travel as a whole, so the vacancy must also get round the guest, or leave it and come back. A binding energy is positive where the two attract. The activation energies are the highest saddle over the lone guest on its site, with and without the cost of making the vacancy, and hold at low temperature while few guests are paired. But where a vacancy costs less than the binding energy, most guests on these sites are paired in equilibrium, so the one with equilibrium vacancies counts from the pair, and equals the migration barrier. Clusters aren't allowed for. A guest that prefers another sort of site has to pay that difference too. A removed host atom goes to a reservoir at either of two limits. Each is where the host meets that pure element (hexagonal close-packed Ru; diamond-cubic Si) or, if that comes first, where the other element's vacancies cost nothing. Each method has its own limits, which are named as in r²SCAN. These are outer bounds, which ignore antisites, the host's other compounds and any that the guest would form. A relaxation volume is by how much the defect would swell a free crystal, and directions are on the conventional cell's three axes.", "known_errors": "Against measurements, the main method's activation energies with equilibrium vacancies, taken at a pure element's chemical potential or midway between the two and not at these records' narrower limits, were 51% off on average (2.25 eV, and at worst 101% too high, for Mo in MoSi₂) for 10 cases in TiC, ZrC, NbC, NiAl, MoSi₂, TiSi₂, CoSi₂ and TiN, and 9 were too high. That misses our mark for the values. The other functionals erred alike. The cell's size and the search's limits explain a part. The rest, which wasn't tested, is probably that real samples are off stoichiometry, and diffuse by clusters of defects or along boundaries. So diffusion in a real film may be many decades faster. The barrier wasn't checked apart from the other terms. In tests, a final mesh 1.6 times as dense moved 9 barriers by 0.01 eV on average (0.4% of their size, and 0.03 eV at most), and 21 vacancies' formation energies by 0.03 eV on average (1.4% of their size, and 0.13 eV at most). Cells of twice the size moved 14 barriers by 0.09 eV on average (3.0% of their size, and 0.39 eV at most), and 12 vacancies' formation energies by 0.07 eV on average (2.3% of their size, and 0.29 eV at most). VASP in our DFT code's place moved 7 barriers by 0.01 eV on average (0.3% of their size, and 0.02 eV at most), and 4 vacancies' formation energies by 0.01 eV on average (0.3% of their size, and 0.02 eV at most). The search can miss a lower path or form. Of 53 routes that a test searched again, twice as hard and with other potentials, 4 ended with a saddle or a resting form over 0.1 eV lower, and 2 with one that much higher, by up to 23% of the barrier. Binding energies are less sure in proportion. The denser mesh moved 7 of them by 0.03 eV on average (9% of their size, and 0.06 eV at most), and the larger cells moved 10 by 0.04 eV (10%, and 0.14 eV at most).", "host": {"name": "CsCl-type RuSi", "structure": "CsCl type", "space_group": "Pm-3m (221)", "r²SCAN lattice constants, Å": [2.914, 2.914, 2.914], "r²SCAN bulk modulus, GPa": 279, "supercell": "108 sites, at least 12.36 Å from their images", "formation energy, eV per atom": {"r²SCAN": -0.65, "PBEsol": -0.71, "RPBE": -0.6, "optB86b-vdW": -0.59}, "r²SCAN mean Bader charges, e": {"Ru": -0.78, "Si": 0.78}, "r²SCAN chemical potentials, in eV from the pure elements'": {"Si-rich": {"Ru": -1.3, "Si": 0.0}}}, "values": {"migration barrier, eV": {"r²SCAN": 3.19, "PBEsol": 3.11, "RPBE": 2.81, "optB86b-vdW": 2.89}, "vacancy's formation energy, eV": {"against pure Si": {"PBEsol": 0.92, "RPBE": 0.47, "optB86b-vdW": 0.6}, "Ru-rich (where Si vacancies cost nothing)": {"r²SCAN": 0.0, "PBEsol": 0.0, "RPBE": 0.0, "optB86b-vdW": 0.0}, "Si-rich": {"PBEsol": 0.92, "RPBE": 0.47, "optB86b-vdW": 0.6}}, "activation energy with equilibrium vacancies, eV": {"Ru-rich (where Si vacancies cost nothing)": {"r²SCAN": 3.31, "PBEsol": 3.18, "RPBE": 2.85, "optB86b-vdW": 2.92}, "Si-rich": {"r²SCAN": 3.57, "PBEsol": 4.1, "RPBE": 3.32, "optB86b-vdW": 3.52}}, "binding energy of the lowest pair, eV": {"r²SCAN": -0.12, "PBEsol": -0.07, "RPBE": -0.04, "optB86b-vdW": -0.03}, "activation energy at a fixed concentration of vacancies, eV": {"r²SCAN": 3.31, "PBEsol": 3.18, "RPBE": 2.85, "optB86b-vdW": 2.92}, "r²SCAN binding energy of a pair 5.05 Å apart, eV": -0.2, "the path's highest hop that moves the guest": {"in which": "the guest moves 2.79 Å", "its top over the lowest pair, eV": {"r²SCAN": 3.19, "PBEsol": 3.11, "RPBE": 2.81, "optB86b-vdW": 2.89}}, "directions": "That barrier is for travel in all three dimensions."}, "rates": {"about": "Each is log₁₀ of a rate in s⁻¹, as ν exp(−E/kT) with that functional's energy. ν is 5.7 THz, the frequency in a sine-shaped well of the limiting hop's r²SCAN height, length and mass. That leaves out the entropy and the number of equivalent hops, which can add two or more decades, and an error of 0.1 eV is 0.75 decades at 400 °C.", "one pair's passages over the highest saddle": {"100 °C": {"r²SCAN": -30.3, "PBEsol": -29.2, "RPBE": -25.2, "optB86b-vdW": -26.2}, "400 °C": {"r²SCAN": -11.1, "PBEsol": -10.5, "RPBE": -8.3, "optB86b-vdW": -8.8}, "800 °C": {"r²SCAN": -2.2, "PBEsol": -1.8, "RPBE": -0.4, "optB86b-vdW": -0.8}}}, "the lowest form, in r²SCAN": {"form": "The guest is on a site of Si, 0.01 Å from its centre. Empty site: Si (4.1 Å from the guest).", "guest's nearest atoms' distances, Å": {"Ru": [2.55, 2.55, 2.57, 2.57, 2.57, 2.57, 2.57, 2.57], "Si": [2.87, 2.87, 2.87, 2.88, 2.89, 2.89]}, "guest's Bader charge, e": 0.7, "guest's Bader volume, Å³": 9.3, "guest's moment, μB": 3.22, "relaxation volume, Å³": -5.2, "atoms around the guest (x y z from it, Å)": "Ru 1.45 -1.52 1.45; Ru 1.45 1.52 1.45; Ru -1.50 1.47 1.48; Ru -1.49 -1.48 1.48; Ru 1.48 1.48 -1.50; Ru 1.48 -1.48 -1.50; Ru -1.49 1.48 -1.49; Ru -1.49 -1.48 -1.49; Si 0.01 2.87 0.01; Si 0.01 -2.87 0.01; Si 0.09 0.00 2.87; Si 2.88 0.00 0.09; Si 0.00 0.00 -2.89; Si -2.89 0.00 0.00"}, "the highest saddle, in r²SCAN": {"on a hop in which": "the guest moves 2.79 Å", "guest's nearest atoms' distances, Å": {"Ru": [2.32, 2.32, 2.32, 2.32]}, "guest's Bader charge, e": 0.66, "guest's Bader volume, Å³": 11.7, "guest's moment, μB": 3.32, "relaxation volume, Å³": 1.8, "atoms around the guest (x y z from it, Å)": "Ru -1.63 0.00 -1.65; Ru 1.63 0.00 -1.65; Ru -1.63 0.00 1.65; Ru 1.63 0.00 1.65; Si -2.85 -1.44 0.00; Si -2.85 1.44 0.00; Si 2.85 1.44 0.00; Si 2.85 -1.44 0.00; Si 0.00 -1.45 -2.86; Si 0.00 1.45 -2.86; Si 0.00 1.45 2.86; Si 0.00 -1.45 2.86"}, "path": {"about": "Energies here are r²SCAN's with the quicker settings, over form A, which is the lowest with the final ones. These hops can be repeated without end, and each round advances the guest by 2.06 Å along [1 0 -1] on average.", "forms": {"A": {"energy, eV": 0.0, "form": "The guest is on a site of Si, 0.01 Å from its centre. Empty site: Si (4.1 Å from the guest)."}, "B": {"energy, eV": 0.3, "form": "The guest is on a site of Si, 0.06 Å from its centre. Empty site: Si (2.9 Å from the guest)."}}, "hops": [{"from": "A", "to": "B", "in which": "an atom of Si moves 2.72 Å", "top, eV": 1.97}, {"from": "B", "to": "B", "in which": "the guest moves 2.79 Å", "top, eV": 3.21}, {"from": "B", "to": "A", "in which": "an atom of Si moves 2.72 Å", "top, eV": 1.97}]}, "run_times": ["r²SCAN relaxation of the perfect supercell, in our DFT code (108 atoms): 90 s on 16 vCPUs (Intel Xeon).", "r²SCAN single points at the full cutoff, on the fine mesh with a search for lower electronic states, and on the coarse mesh, in our DFT code, 6 runs (107 to 108 atoms): 30 to 50 s each on one H100.", "single points in PBEsol, RPBE, optB86b-vdW, in our DFT code, 4 runs (107 to 108 atoms): 10 to 60 s each on one H100.", "relaxations of a reference crystal or molecule in each functional, in our DFT code, 8 runs (2 to 8 atoms): 6 to 20 s each on 8 vCPUs (AMD EPYC).", "a search for forms and paths with the learned potential PET-OMat-S 1.0, which only proposes structures (107 atoms): 504 s on 8 vCPUs (AMD EPYC).", "a stretch of the search for the lowest path, which is many r²SCAN relaxations and elastic bands, in our DFT code (107 atoms): 403 s on one H100.", "a search for single sites' forms with the learned potential PET-OMat-S 1.0, which only proposes structures, 2 runs (107 to 108 atoms): 48 to 144 s each on 4 vCPUs (Intel Xeon).", "r²SCAN relaxations of one site, in our DFT code, 2 runs (107 to 108 atoms): 81 to 229 s each on 8 vCPUs (AMD EPYC, AMD EPYC 9755)."]}